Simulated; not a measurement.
{"material": "amorphous Hf₆₂Zr₃₈ oxide", "nominal_atomic_percent": {"Hf": 20.67, "O": 66.67, "Zr": 12.67}, "how_its_cells_were_made": "The learned potential PET-MAD-S 1.6 cooled 6 melts of about 102 atoms (starting temperature 4300 to 4500 K) at 95 to 290 K/ps, with its pressure corrected to DFT's, to 45% of their starting temperature, and then to 300 K in a few ps. VASP, in r²SCAN+rVV10 without spin, then relaxed each glass's atoms and volume at 0 K. Springs kept the hot anions from pairing. So fast a quench leaves more disorder than a real glass has, and the composition may really crystallise or unmix.", "cell": "Number 3 of 6. One cell's values scatter about the glass's.", "atoms_in_the_cell": {"Hf": 21, "O": 68, "Zr": 13}, "structure": {"method": "A learned potential's quench, last relaxed in r²SCAN+rVV10 by our DFT code.", "cubic_cell_side_angstrom": 10.914, "positions_angstrom": {"Hf": [[5.12, 2.17, 5.99], [2.25, 8.03, 9.07], [10.11, 4.06, 0.95], [5.71, 9.87, 5.02], [5.53, 7.77, 7.74], [9.26, 7.89, 8.32], [6.46, 4.66, 8.5], [1.9, 6.5, 1.8], [4.65, 5.15, 3.48], [8.87, 3.19, 6.08], [1.97, 3.8, 10.24], [10.81, 7.18, 4.73], [3.76, 10.67, 7.79], [2.63, 0.31, 0.35], [5.55, 9.86, 10.29], [0.42, 1.2, 3.29], [3.04, 7.82, 5.26], [8.52, 0.6, 1.13], [10.8, 9.36, 0.52], [0.36, 9.96, 6.59], [1.04, 4.2, 4.11]], "O": [[8.05, 4.65, 7.25], [6.7, 5.28, 10.59], [3.86, 4.13, 10.58], [8.77, 1.63, 7.94], [5.35, 4.01, 1.86], [4.21, 6.64, 2.0], [3.22, 7.13, 7.33], [6.65, 8.2, 6.04], [9.27, 5.95, 0.94], [10.67, 5.62, 3.19], [9.42, 9.77, 7.5], [8.25, 3.97, 2.0], [2.8, 6.88, 10.74], [10.76, 3.65, 9.92], [6.7, 9.52, 3.22], [6.64, 2.97, 9.52], [8.55, 4.72, 4.77], [4.84, 3.34, 4.36], [4.39, 8.64, 3.9], [3.43, 1.62, 1.6], [1.77, 7.37, 3.7], [1.92, 4.89, 8.52], [6.63, 9.65, 8.5], [0.14, 2.98, 2.34], [3.24, 1.4, 6.76], [4.21, 8.83, 8.97], [4.36, 9.84, 1.1], [9.31, 0.72, 3.11], [1.68, 1.78, 10.2], [4.93, 3.61, 7.44], [9.3, 8.44, 10.27], [9.99, 0.25, 10.57], [1.13, 4.91, 0.75], [5.6, 0.34, 6.85], [8.87, 2.45, 0.17], [9.48, 5.95, 9.16], [10.53, 2.68, 4.95], [1.69, 9.53, 10.41], [6.63, 1.61, 1.68], [0.49, 0.88, 7.7], [0.91, 0.32, 5.17], [0.42, 7.53, 8.44], [9.47, 6.89, 6.55], [7.2, 7.18, 1.83], [3.77, 5.97, 5.14], [1.93, 2.31, 4.11], [5.79, 5.9, 6.76], [5.8, 7.88, 10.88], [2.02, 9.75, 7.82], [1.23, 8.23, 5.97], [7.14, 2.2, 5.99], [0.53, 5.53, 5.73], [5.02, 0.76, 4.32], [10.63, 3.37, 7.35], [0.51, 7.76, 1.38], [7.32, 7.11, 8.63], [6.44, 5.94, 3.97], [1.02, 10.91, 1.72], [10.29, 9.26, 4.85], [2.59, 4.86, 3.01], [4.82, 6.0, 8.91], [7.18, 10.45, 0.21], [7.72, 10.52, 5.37], [9.22, 9.59, 1.78], [8.78, 7.44, 4.1], [4.13, 0.37, 9.71], [2.34, 3.87, 6.0], [4.25, 9.21, 6.36]], "Zr": [[4.64, 5.9, 0.02], [3.55, 5.11, 7.06], [7.55, 6.27, 5.77], [8.72, 9.64, 3.76], [7.66, 0.11, 7.3], [5.43, 8.4, 2.13], [4.93, 2.01, 2.71], [6.92, 3.31, 0.54], [8.38, 5.81, 2.88], [1.32, 2.11, 6.23], [10.35, 1.76, 9.23], [7.92, 7.01, 10.83], [10.83, 5.32, 7.87]]}}, "density": {"method": "The volume that VASP's r²SCAN+rVV10 gave after the learned potential's quench.", "known_error": "It was 4% from the measured density (root mean square) in 45 oxide glasses and dense films.", "g_per_cm3": 7.69}, "thermal_conductivity": {"method": "Calculated by the harmonic theory of Allen and Feldman, in r²SCAN+rVV10 without spin, by our plane-wave PAW DFT code. That relaxed the cell's atoms again at its volume, to 0.003 eV/Å, and found its force constants by perturbation theory, at 500 eV and Γ. They were interpolated to 4×4×4 wavevectors, with the long-ranged forces of the Born charges. A mode's diffusivity sums its couplings to the others by the heat flux, and we gave that sum's delta function a Gaussian's standard deviation of 1.1 meV, which is four spacings of the lower half of the modes. The modes have Bose–Einstein statistics, and the structure is frozen at every temperature. Anharmonicity, the long free paths of sound waves, any electrons' heat and a film's interfaces are left out.", "known_error": "It usually reads low, and it failed its check on films. For about 55 bulk oxide glasses at room temperature, it gave a median 0.8 of the measured value, and 0.65 to 1.1 for eight in ten. About a quarter of those were measured as diffusivities, which we multiplied by our own heat capacities. For 19 oxide and nitride films the median was 0.8 too, but that range was 0.5 to 1.6, and it predicted the changes between one laboratory's films no better than assuming none. In–Zn and In–Ga–Zn oxides read 0.45 to 0.75, and no oxide of Hf or Zr could be checked. Other temperatures are nearly unchecked, and the cold values can be much lower still, as Si₃N₄'s was at 100 K.", "at_300_k_w_per_m_k": 0.861, "along_x_y_and_z_at_300_k_w_per_m_k": [0.849, 0.862, 0.873], "by_temperature_w_per_m_k": {"100 K": 0.414, "150 K": 0.581, "200 K": 0.707, "250 K": 0.797, "300 K": 0.861, "400 K": 0.942, "500 K": 0.986, "600 K": 1.01}}, "dielectric_response": {"method": "Perturbation theory in r²SCAN+rVV10 by our DFT code, on a shifted 2×2×2 mesh, with the ions' part from the harmonic modes at Γ. One soft mode can dominate that part in a cell.", "known_error": "These weren't themselves checked against measurements. In 356 oxide cells both constants were a median 2% above those of a method in VASP, whose static constant erred by about 25% against measured oxides. That one was 1.6 to 1.8 times too high for five of nine films with much La or Zr, and only 0.4 to 0.6 of the four highest measured constants, those of Nb₂O₅, SrTa₂O₆, LaLuO₃ and a bismuth borate.", "electronic_dielectric_constant": 4.42, "static_dielectric_constant": 19.3, "mean_born_charges_e": {"Hf": 5.07, "O": -2.54, "Zr": 5.11}}, "notes_on_the_results": {"remarks": ["1 of the 6 melts showed Bragg peaks at first, and ended amorphous only when cooled again, faster."]}, "run_times": ["r²SCAN+rVV10 relaxation, perturbation theory with a field and Allen–Feldman sums in our DFT code (102 atoms): 741 s on 16 vCPUs (AMD EPYC)."]}